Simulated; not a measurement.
{"formula": "Nd4Si2O7S3", "space_group": "I4_1/amd", "property": "relaxed structure and formation energy", "method": {"name": "r²SCAN", "program": "our DFT code", "known_error": "On compounds of trivalent lanthanides with 4f in the core in our tests, it missed measured volumes by 1.5% and five formation enthalpies by 0.1 eV per atom on average. Its competing phases and elements may have used any of our builds. Put on one zero, their energies agreed within 0.13 meV per atom in nine of ten, but about one magnetic run in fifty ended in another state."}, "notes": ["A learned potential took the relaxation's first steps, and DFT finished it. No distortion of lower symmetry was looked for, except any that an order of spins or orbitals brings, so the crystal may be unstable against one.", "The hull is built from a list of measured and predicted phases of these elements, in the same method. Most of those were relaxed by a learned potential and then loosely by DFT, which in a few left the potential's cell as it was.", "A label such as Nd1 counts that element's sites, in the structure's order.", "Our list of phases has no other structure of this formula, so none was compared.", "Nd is calculated as trivalent, with its 4f electrons held in the core, so their moment and levels are left out. Its PAW file is pslibrary's, regenerated with an added f projector that was set by agreement with VASP.", "Holding 4f in the core leaves false steps in formation energy from one lanthanide to the next. In our tests against measurement, and relative to La₂O₃, the sesquioxides in plain r²SCAN are bound too weakly by 0.4 eV for each Pr, 0.25 for Nd and 0.1 for Sm, and too strongly by up to 0.1 for Tb to Er and 0.2 for Tm. Gd's and Lu's, with 4f in the valence, are 0.15 and 0.2 too weak on that scale. The steps are smaller in alloys. The energy above the hull mostly cancels these steps. A frozen 4f shell overstates the lanthanides' contraction. In our r²SCAN tests against measured cells, insulators' volumes were typically 2% too large with Pr or Nd and 1 to 2% too small with Dy to Tm, against 0.5% too large with Y, La or Lu.", "The gap in r²SCAN is usually too narrow, but the 4f levels that are left out, above all Pr's and Tb's, can really lie inside a wide gap, and make the real one narrower still."], "values": {"formation_energy_eV_per_atom": -3.156, "energy_above_hull_meV_per_atom": 0, "band_gap_eV": 3.04, "gap_is_direct": false, "least_direct_gap_eV": 3.07, "density_g_per_cm3": 5.5, "volume_Å3_per_atom": 15.87, "magnetic_order_without_4f_moments": "none", "dimensions_of_bonding": 3, "is_polar": false, "nearest_neighbours_Å": {"Si–O": 1.63, "Nd–O": 2.39, "Nd–S": 2.86}, "neighbours": {"Nd1": "6 O (4 at 2.49 and 2 at 2.61 Å) and 3 S (1 at 2.90 and 2 at 2.94 Å)", "Nd2": "3 O (1 at 2.39 and 2 at 2.51 Å) and 5 S (2 at 2.86, 1 at 2.88 and 2 at 3.43 Å) [1 more O at 3.23 Å]", "Si": "4 O (2 at 1.63 and 2 at 1.64 Å) [SiO₄ tetrahedron, angles 103 to 122°]", "O1": "2 Si at 1.64 Å (131° apart)", "O2 and O3": "1 Si at 1.63 to 1.64 Å and 3 Nd at 2.39 to 2.61 Å", "S1 and S2": "4 Nd at 2.88 to 2.90 Å", "S3": "6 Nd (2 at 2.86, 2 at 2.94 and 2 at 3.43 Å)"}, "shortest_distances_of_other_pairs_Å": {"Si–Si": 2.98, "Nd–Si": 3.22, "Nd–Nd": 3.86}, "lowest_mixture_of_other_formulas": [{"formula": "Nd2SiO4S", "space_group": "Pbcm", "share_of_atoms": 0.75, "formation_energy_eV_per_atom": -3.304, "structure_is_by_analogy": true}, {"formula": "Nd2S3", "space_group": "Pnma", "share_of_atoms": 0.156, "formation_energy_eV_per_atom": -2.39, "structure_is_from": "the Materials Project"}, {"formula": "SiO2", "space_group": "P3_221", "share_of_atoms": 0.094, "formation_energy_eV_per_atom": -3.021, "structure_is_from": "the Materials Project"}], "energy_above_that_mixture_meV_per_atom": -21}, "structure": {"origin_choice": 2, "cell": {"a": 11.975, "c": 14.17}, "sites": [["Nd", "16g", 0.1714, 0.4214, 0.875], ["Nd", "16h", 0, 0.0126, 0.3423], ["Si", "16h", 0, 0.1257, 0.0973], ["O", "8e", 0, 0.25, 0.1452], ["O", "16h", 0, 0.0232, 0.1741], ["O", "32i", 0.1186, 0.1094, 0.0433], ["S", "4a", 0, 0.75, 0.125], ["S", "4b", 0, 0.25, 0.375], ["S", "16f", 0.3512, 0, 0]], "relaxed_in": "r²SCAN", "before_relaxation": {"source": "a calculated one from the Materials Project", "space_group": "I4_1/amd", "origin_choice": 2, "cell": {"a": 12.038, "c": 14.22}, "sites": [["Nd", "16g", 0.1715, 0.4215, 0.875], ["Nd", "16h", 0, 0.0132, 0.3431], ["Si", "16h", 0, 0.1258, 0.0975], ["O", "8e", 0, 0.25, 0.1465], ["O", "16h", 0, 0.0226, 0.1747], ["O", "32i", 0.1194, 0.1093, 0.0435], ["S", "4a", 0, 0.75, 0.125], ["S", "4b", 0, 0.25, 0.375], ["S", "16f", 0.3514, 0, 0]]}}, "notes_on_the_results": {"notes": ["Through its 6 O and 3 S, Nd1 shares faces with 6 Nd, edges with 2 Nd and 2 Si, and corners with 3 Nd and 2 Si. Through its 3 O and 5 S, Nd2 shares faces with 6 Nd, an edge with 1 Nd, and corners with 9 Nd and 3 Si. Through its 4 O, Si shares edges with 2 Nd, and corners with 5 Nd and 1 Si (Si–O–Si 131°).", "The formation energy is relative to double hcp Nd, diamond Si, O₂ molecules and orthorhombic S₈.", "The relaxed crystal is itself among the listed phases, one from the Materials Project, and the Materials Project or the COD lists a sample in its space group.", "No moments survive from a start with parallel spins.", "The band gap is indirect, from a point near k = (0, 0, 0.61) to Γ. At their nearest, the two edges' k-points lie 0.27 Å⁻¹ apart. The least direct gap lies at Γ. Here k is in the reciprocal axes of the conventional cell."]}, "run_times": {"relaxation_and_ground_state": ["The learned potential PET-OMat, first guess at the structure, which DFT may not use (64 atoms): 13 s on 4 vCPUs (AMD EPYC).", "Our DFT code, r²SCAN single point, 2 runs (64 atoms): 15 s (16 k-points, spin-polarised) and 25 s (75 k-points) on 16 vCPUs (AMD EPYC).", "Our DFT code, r²SCAN relaxation (64 atoms, 16 k-points, 6 steps): 23 s on 16 vCPUs (AMD EPYC).", "Our DFT code, r²SCAN single point with band energies, 2 runs (64 atoms, 2×2×2 k-mesh): 16 s (bands at 8 k-points) and 41 s (bands at 33 k-points) on 16 vCPUs (AMD EPYC).", "Together these used 33 vCPU-minutes."]}}